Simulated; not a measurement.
{"formula": "ScRh8", "space_group": "I4/mmm", "property": "electric field gradients and quadrupole couplings", "method": {"name": "r²SCAN", "program": "dft", "known_error": "In our tests on 74 crystals, none a known magnet or with a U, 83 quadrupole couplings lay typically 10% from the measured ones, but small ones can be far off, and in four salts with nearly degenerate d orbitals Fe's Mössbauer splittings were mostly 1.6 to 3 times too large."}, "notes": ["The gradients are for atoms at rest. Vzz is the tensor's principal value of largest size. A coupling is the size of eQVzz/h, for the isotope's tabulated quadrupole moment Q (Stone, IAEA, INDC(NDS)-0833, 2021). A site's number counts its element's sites in the structure's order.", "The gradients are those of the magnetic state, whose order, uneven filling of the orbitals or slight distortion can give a site a gradient or an asymmetry that the structure's symmetry forbids. Where it makes a site's atoms differ, the largest is given. An NQR line leaves out the hyperfine field of that order, which would split it."], "caution": "Some of these results are doubtful; see the notes after them.", "values": {"sites": {"Sc": {"Vzz_1e21_V_per_m2": 0.23, "asymmetry": 0.0, "Vzz_axis": "along c", "isotope": "45Sc", "quadrupole_coupling_size_MHz": 1.23, "highest_NQR_line_MHz": 0.263}, "Rh1": {"Vzz_1e21_V_per_m2": 1.12, "asymmetry": 0.4}, "Rh2": {"Vzz_1e21_V_per_m2": 2.44, "asymmetry": 0.54}}}, "structure": {"cell": {"a": 8.17, "c": 3.845}, "sites": [["Sc", "2a", 0, 0, 0], ["Rh", "8h", 0.3293, 0.3293, 0], ["Rh", "8i", 0.3341, 0, 0]], "relaxed_in": "r²SCAN", "starting_structure": "a calculated one from the Open Quantum Materials Database"}, "ground_state": {"method": "r²SCAN", "program": "dft", "energy_above_hull_meV_per_atom": 99, "magnetic_order": "ferromagnetic", "kind_of_order_is_decided_in_this_method": false}, "notes_on_the_results": {"notes": ["At Rh1 and Rh2, a coarser mesh of k-points may change the gradient by up to a quarter, or by 0.04 × 10²¹ V/m² where it is small.", "The remaining notes are on the crystal's structure and ground state.", "The magnetic order is undecided, since the lowest states are too close to rank with confidence. DFT often gives a metal weak moments that the real one lacks, so this one's may not be real."]}, "run_times": {"this_property": ["r²SCAN single point with electric field gradients, 2 runs (9 atoms, spin-polarised): 43 s (1,536 k-points) and 77 s (3,000 k-points) on 16 vCPUs (AMD EPYC)."]}}